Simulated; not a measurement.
{"formula": "Ba3Lu2O5Se", "space_group": "P4/mmm", "property": "effective masses", "method": {"name": "r²SCAN without spin–orbit coupling or phonons, as the bare bands' conductivity masses, averaged over each edge's carriers at 300 K", "program": "The DFT code and BoltzTraP2 26.3.1", "known_error": "In our tests against HSE06 with spin–orbit coupling, r²SCAN's mean masses were 8% off for the electrons of 12 semiconductors and 13% off for the holes of nine, which were mostly too light."}, "notes": ["A carrier's mass is the harmonic mean over directions.", "The distance to the next band is the least at one k-point, among the states within 0.1 eV of the edge.", "r²SCAN puts lutetium's filled 4f level too high, so it may form the valence top here or mix into it, where a real crystal's doesn't.", "Values are capped at 50 mₑ. A heavier mass is only rough, and the interpolation's noise can make it far too light.", "The remaining notes are on the crystal's structure and ground state.", "The gap in r²SCAN is typically 20 to 30% too narrow, by our tests."], "values": {"electron_mass_mₑ": 0.54, "electron_masses_by_direction_mₑ": {"in the ab plane": 0.74, "along c": 0.35}, "electron_density_of_states_mass_mₑ": 0.56, "effective_density_of_conduction_states_at_300_K_per_cm3": 1.1e+19, "conduction_bottom_at": "Γ", "distance_to_the_next_conduction_band_eV": 0.29, "hole_mass_mₑ": 1.3, "hole_masses_by_direction_mₑ": {"in the ab plane": 0.87, "along c": "over 50"}, "hole_density_of_states_mass_mₑ": 3.9, "effective_density_of_valence_states_at_300_K_per_cm3": 1.9e+20, "valence_top_at": "Γ", "distance_to_the_next_valence_band_eV": 0.0}, "structure": {"cell": {"a": 4.326, "c": 11.508}, "sites": [["Ba", "1a", 0, 0, 0], ["Ba", "2g", 0, 0, 0.3451], ["Lu", "2h", 0.5, 0.5, 0.1802], ["O", "1c", 0.5, 0.5, 0], ["O", "4i", 0, 0.5, 0.2031], ["Se", "1d", 0.5, 0.5, 0.5]], "relaxed_in": "r²SCAN", "starting_structure": "a calculated one, made by putting other elements into a structure from the Materials Project or the Crystallography Open Database and relaxing it with the learned potential PET-OMat"}, "ground_state": {"method": "r²SCAN", "program": "dft", "energy_above_hull_meV_per_atom": 0, "magnetic_order": "none"}, "notes_on_the_results": {"notes": ["Holes, whose edge lies at Γ: 0.87 mₑ in the ab plane and 99 along c, with a harmonic mean of 1.30. Their density-of-states mass, with all bands and valleys, is 3.85 mₑ. Two bands meet at the edge, to within 5 meV."]}, "run_times": {"this_property": ["r²SCAN single point with band energies, 2 runs (11 atoms, 50 k-points): 11 s (bands at 1 k-point) and 15 s (bands at 40 k-points) on 4 vCPUs (Intel Xeon).", "r²SCAN single point with band energies, 5 runs (11 atoms, 50 k-points): from 8 s (bands at 237 k-points) to 22 s (bands at 320 k-points) on 16 vCPUs, summing to 61 s.", "BoltzTraP2, band interpolation and Boltzmann transport (11 atoms, 4 bands, 609 irreducible k-points): 13 s on 4 vCPUs (Intel Xeon).", "Together these used 19 vCPU-minutes."]}}